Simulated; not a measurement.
{"formula": "ScHf3", "space_group": "P6_3/mmc", "property": "electric field gradients and quadrupole couplings", "method": {"name": "r²SCAN", "program": "dft", "known_error": "In our tests on 74 crystals, 83 quadrupole couplings of various elements lay typically 10% from the measured ones, and within 25% four times in five, though small ones can be far off."}, "notes": ["The gradients are for atoms at rest. Vzz is the tensor's principal value of largest size. A coupling is the size of eQVzz/h, for the isotope's tabulated quadrupole moment Q (Stone, IAEA, INDC(NDS)-0833, 2021).", "Spin–orbit coupling is left out, which can move the gradients at and beside Hf. In our tests it moved some heavy elements' by next to nothing, and Bi's in Bi₂Se₃ by over half."], "caution": "Some of these results are doubtful; see the notes after them.", "values": {"sites": {"Sc": {"Vzz_1e21_V_per_m2": 1.96, "asymmetry": 0.0, "Vzz_axis": "along c", "isotope": "45Sc", "quadrupole_coupling_size_MHz": 10.4, "highest_NQR_line_MHz": 2.23}, "Hf": {"Vzz_1e21_V_per_m2": 11.5, "asymmetry": 0.57, "isotope": "177Hf", "quadrupole_coupling_size_MHz": 939, "highest_NQR_line_MHz": 194}}}, "structure": {"cell": {"a": 6.435, "c": 5.048}, "sites": [["Sc", "2c", "1/3", "2/3", 0.25], ["Hf", "6h", 0.8334, 0.6668, 0.25]], "relaxed_in": "r²SCAN", "starting_structure": "a calculated one from the Materials Project"}, "ground_state": {"method": "r²SCAN", "program": "dft", "energy_above_hull_meV_per_atom": 11, "magnetic_order": "none"}, "notes_on_the_results": {"notes": ["At Hf, a coarser mesh of k-points may change the gradient by up to a quarter, or by 0.04 × 10²¹ V/m² where it is small."]}, "run_times": {"this_property": ["r²SCAN single point with electric field gradients (8 atoms, 2,704 k-points): 12 s on 16 vCPUs (AMD EPYC).", "r²SCAN single point with electric field gradients (8 atoms, 1,300 k-points): 70 s on 4 vCPUs (Intel Xeon).", "Together these used 7.9 vCPU-minutes."]}}